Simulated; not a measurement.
{"fragment": "CH3OH", "formula": "CH4O", "covered_by": "N(CH3)2*, 4 in the cell, or 3.6 a nm²", "face": "Mo(321)", "about": "Part of a network of reactions for the thermal atomic layer deposition of Mo on itself. The slab was cut from the crystal at rev-vdW-DF2's lattice (a = 3.149 Å), and is 8.2 Å thick, with its lowest 45% of atoms held. It has narrow (110) terraces, between close-packed steps. In rev-vdW-DF2's tests of this slab with Cl, CO and an adatom, a finer k-mesh than the energies' moved an energy of adsorption by up to 0.02 eV (0.9%), a wider cell (where the site was the same) by 0.010 eV (0.5%), and more held layers by 0.007 eV (0.4%), where the percentages are of those energies' mean size.", "method": "Plane-wave PAW DFT in our DFT code. rev-vdW-DF2 made the structures and vibrations, from starts that learned potentials proposed, and r²SCAN+rVV10, optB88-vdW and RPBE are single points on those structures. optB88-vdW is close kin to rev-vdW-DF2, so their agreement shows little. RPBE has no dispersion, so it binds large fragments too weakly, to the slab and to each other. A star marks what is adsorbed. Energies are electronic, with no zero-point energy unless they say so. PET-MAD ran with D3 dispersion. The slab is Mo66, with its lowest 30 atoms held, in a cell of 1.11 nm² by 27.5 Å, with a dipole correction. Its k-mesh is 2×2 shifted for structures and 3×3 for energies, which are extrapolated from a Gaussian smearing of 0.2 eV. Each energy had a search for lower electronic states. rev-vdW-DF2's also tested for a magnet, and the other methods have spin only where it found one. In a bond or a structure the slab's atoms are marked (s) and the layer's (l), and z is from the slab's highest atom under the layer alone. Atoms count as bonded within 1.22 times the sum of their covalent radii plus 0.1 Å, and hollows of different stacking aren't told apart. Wavenumbers are with the slab held still, so by the reduced mass the stretch of a bond to one of its atoms is too low, by up to about half where that atom is much the lighter. The layer is held still too, so the stretch of a heavy atom's bond to one of its light atoms can be several times too low. The layer's copies are spectators, and whatever the equation names is added to them. Every structure has that same count, which stay whole on the slab but are arranged anew, and its energy is taken against the layer alone, as its own search arranged it, which needn't be the lowest way. What is added can squeeze the spectators into the rest of a small cell, which can cost more than on a wide face at this coverage. Only a metal atom that is added, bare or in a complex, may bond to spectators, and not if one of its ligands is their like. Any other bond to one counts as another species, and so as another step. Whether such a layer would form, or last at a process's temperature, isn't tested here.", "the_layer_alone_in_rev-vdW-DF2": {"copies_by_their_bonds": {"N to 2 Mo": 4}}, "known_errors": ["Against 9 binding energies of H, O and small molecules on Ru, Rh and Ir, derived from measurements, the mean absolute error was 0.33 eV (29% of the mean size) in rev-vdW-DF2, 0.49 (43%) in r²SCAN+rVV10, 0.33 (29%) in optB88-vdW and 0.29 (25%) in RPBE. In rev-vdW-DF2, all of them were too strong. RPBE's error is mostly that of NH₃ and two alkanes, which it binds too weakly or not at all. In rev-vdW-DF2, 7 differences between them of over 0.2 eV (0.61 on average) were 25% off, and 100% had the right sign. So rev-vdW-DF2 missed our pass mark (0.2 eV and 25%, with differences under 50% off and 85% right in sign). Trends between faces are barely tested. No measured case had a halogen, a precursor or a large ligand, or was on Mo or a compound.", "That check is of clean faces. Among spectators only two values were checked, water's binding among O on Ru and CO's barrier to burning among O on Rh (with 0.44 of a layer, against the measured 0.5), and the mean absolute error was 0.18 eV (20% of the mean size) in rev-vdW-DF2, 0.33 (37%) in r²SCAN+rVV10, 0.18 (21%) in optB88-vdW and 0.27 (30%) in RPBE. These are too few for a pass.", "A lower arrangement may exist. A fragment that is no step's reactant has seldom had such a start.", "Of 161 random states and tops on covered faces, a search twice as long from another seed found one lower by over 0.1 eV for 29 (18%), by 1.12 eV at most, and only a higher one for 25. It found one for 1 of the 2 that had none.", "In 14 random cases with no spin in the narrower cells, VASP's r²SCAN+rVV10 gave the saddles' heights over their two ends within 0.008 eV of this program's on average (1.0% of their mean size), and 0.04 eV at worst."], "search": "The learned potential PET-MAD relaxed 68 starts, and then 32 changes to the lowest. Some were set aside, as it bonded to a spectator (2 starts). Another learned potential relaxed the lowest again. DFT relaxed 3 of the proposed structures.", "reaction": "CH3OH(g) → CH3OH*", "its_energy_eV": {"covered": {"rev-vdW-DF2": -0.36, "r²SCAN+rVV10": -0.5, "optB88-vdW": -0.43, "RPBE": 0.67, "range": "1.17 eV, 239% of their mean size (0.14 eV without RPBE)", "signs": "differ, but only by RPBE's"}, "clean": {"rev-vdW-DF2": -1.04, "r²SCAN+rVV10": -1.2, "optB88-vdW": -1.05, "RPBE": -0.45}}, "rise_from_the_clean_face_eV": {"rev-vdW-DF2": 0.67, "r²SCAN+rVV10": 0.69, "optB88-vdW": 0.62, "RPBE": 1.12, "range": "0.50 eV, 65% of their mean size (0.07 eV without RPBE)", "signs": "agree"}, "in_rev-vdW-DF2": {"bonded": "O to 1 Mo", "bonded_on_the_clean_face": "O to 2 Mo", "bonds_to_the_slab_Å": {"O5–Mo(s)": [2.4]}, "own_bonds_Å": {"C1–H2": 1.1, "C1–H3": 1.11, "C1–H4": 1.1, "C1–O5": 1.44, "O5–H6": 0.99}, "bader_charge_e": -0.12, "bader_charges_e": {"C1": 0.45, "H2": 0.03, "H3": -0.01, "H4": -0.0, "O5": -1.1, "H6": 0.51}, "work_function_eV": {"the_layer_alone": 3.26, "with_it": 3.15}, "wavenumbers_cm-1": "117 129 170 190 237 308 467 966 1046 1124 1296 1395 1403 1417 2843 2933 2999 3214", "to_the_nearest_spectators_Å": ["H3–H(l) 2.09", "H2–H(l) 2.32", "H6–H(l) 2.35"], "structure_Å": "C1 0.00 0.00 1.91; H2 -0.77 -0.70 1.57; H3 0.96 -0.34 1.48; H4 0.06 0.03 3.01; O5 -0.36 1.29 1.40; H6 0.42 1.90 1.50; Mo(s) -0.18 1.75 -0.95; H(l) 2.77 0.18 2.37; H(l) -0.32 -2.54 2.91; H(l) 0.32 3.65 3.06"}, "run_times": ["a search for a fragment's layers with the learned potential PET-MAD (156 atoms): 4,475 s on 16 vCPUs (AMD EPYC).", "anneals by molecular dynamics, and relaxations with a learned potential, and not DFT (102 atoms): 119 s on one shared H100.", "relaxations with a learned potential, and not DFT, 2 runs (102 to 108 atoms): 1 to 2 s each on one shared H100.", "rev-vdW-DF2 relaxation of a slab in our DFT code, 7 runs (102 to 108 atoms): 130 to 493 s each on 16 vCPUs (AMD EPYC, Intel Xeon).", "rev-vdW-DF2 single point on a slab in our DFT code, with a search for lower electronic states, 4 runs (102 to 108 atoms): 36 to 774 s each on 16 vCPUs (AMD EPYC, Intel Xeon).", "a search for a fragment's poses with the learned potential PET-MAD (72 atoms): 202 s on 16 vCPUs (Intel Xeon).", "a search for a fragment's poses among spectators with the learned potential PET-MAD (108 atoms): 658 s on 16 vCPUs (Intel Xeon).", "r²SCAN+rVV10 single point on a slab in our DFT code, with a search for lower electronic states, 2 runs (102 to 108 atoms): 191 to 198 s each on 16 vCPUs (AMD EPYC).", "optB88-vdW single point on a slab in our DFT code, with a search for lower electronic states, 2 runs (102 to 108 atoms): 66 to 98 s each on 16 vCPUs (AMD EPYC, Intel Xeon).", "RPBE single point on a slab in our DFT code, with a search for lower electronic states, 2 runs (102 to 108 atoms): 76 to 82 s each on 16 vCPUs (Intel Xeon).", "rev-vdW-DF2 force constants of an adsorbate by finite differences in our DFT code (108 atoms): 787 s on 16 vCPUs (AMD EPYC)."]}